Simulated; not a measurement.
{"property": "adsorption energy", "adsorbate": "RuO4", "adsorbate_name": "ruthenium tetroxide", "adsorbate_formula": "O4Ru", "surface": "bare β-Mo₂N(001)", "series": ["Adsorption of compounds of Ru on bare β-Mo₂N(001), changing the ligands", "Adsorption of RuO4 on the bare (100) faces of cubic nitrides and carbides, changing the compound"], "definition": "The energy of the slab with one adsorbate, less those of the relaxed clean slab and the free adsorbate, so that a negative one means binding. It has no zero-point, thermal or spin–orbit term.", "method": "Plane-wave PAW DFT, with a dipole correction and Gaussian smearing of 0.2 eV, extrapolated to none. r²SCAN+rVV10 relaxed the slabs at a cutoff of 570 eV with a shifted 2×2 mesh, and their energies are single points with a Γ-centred 3×3 mesh. rev-vdW-DF2 and vdW-DF2 each relaxed the lowest structure and its references again, with no search of its own (so a looser form may be lower in it) and with the slab scaled to its own lattice, at 510 eV (570 for vdW-DF2). The free adsorbate is in a box, at Γ with 0.01 eV of smearing. The DFT code's cutoffs are the middle of a smooth edge, and its single points have its search for lower electronic states. The slab's runs have no spin, though r²SCAN+rVV10 would lower the clean one's free energy at this smearing by 0.04 eV by making it magnetic, which is probably an artefact.", "slab": "The slab was cut from the bulk crystal, with 4 atomic layers. The lowest 2 are held at the bulk's places. The best arrangements from annealing with the learned potential PET-MAD-S were at most 0.01 eV lower in DFT. Its cell has 64 Mo and 32 N, and one adsorbate on one side, which is 0.69 per nm².", "search": "The learned potential PET-MAD with D3 and another learned potential proposed poses from 208 starts and 48 further moves. DFT took a few steps in 10 trials, and went on to relax 2. The search was for the whole molecule, and didn't look for its reactions, whose products may lie much lower. Starts were put in contact, so a barrier may lie between the gas and a structure here.", "known_errors": "Against 5 measured energies of small molecules on RuO₂, IrO₂ and TiN, r²SCAN+rVV10 failed our check. It missed them by 0.47 eV on average (41% of their mean), mostly binding too strongly. The other methods' errors in the energies were 31% in rev-vdW-DF2, 17% in vdW-DF2 and 36% in RPBE. None of those adsorbates had Ru. Against the RPA on its own structures, on Cu, Ru, Mo and TiN, r²SCAN+rVV10 bound molecules more strongly by 0.42 eV on average (44%, in 38 cases), and atoms and radicals by 0.45 eV (12%, in 17). rev-vdW-DF2 did so by 21% and 13%. In 70 random cases, two searches that were at least as thorough as this one differed by over 0.05 eV in five (by up to 1.2 eV, or about 50%), and in a sixth only one of them found a minimum with the molecule whole. So a lower structure is missed in a few per cent or more. In 25 cases, 1.3 to 2 times the area moved the energy by 0.02 eV on average (1%), and 0.19 at most. On ten metallic faces two more held layers moved CO's and O's energies by 0.06 eV on average (2%), and by 0.13 at most.", "notes": ["The energies here count from a higher, metastable form."], "doubts": ["Some of these results are doubtful; see the notes after them."], "adsorption_energy_eV": {"r²SCAN+rVV10": -9.43, "rev-vdW-DF2": -8.5, "vdW-DF2": -8.18}, "agreement": "The 3 functionals agree on the sign. They span 1.25 eV, or 13% of r²SCAN+rVV10's value.", "in_r²SCAN+rVV10": {"geometry": {"about": "A bond here is a distance within 0.4 Å of the sum of two covalent radii, or 0.3 Å with H.", "binding": "4 of its O are each bonded to 1 Mo of the surface.", "bonds_to_the_surface": {"adsorbate O (which had bonds to 1 Ru) to surface Mo (which had 3 N among its neighbours)": {"ang": [1.81, 1.81], "bond_index_ICOBI": [1.23, 1.23]}, "adsorbate O (which had bonds to 1 Ru) to surface Mo (which had 2 N among its neighbours)": {"ang": [1.84, 1.84], "bond_index_ICOBI": [1.12, 1.12]}}, "height_of_its_lowest_Ru_over_the_outermost_Mo_and_N_ang": 1.71, "its_most_changed_bonds_free_and_adsorbed_ang": {"Ru–O": [[1.682, 1.999], [1.682, 1.998], [1.682, 1.97], [1.682, 1.97]]}, "largest_move_in_the_slab_but_for_H_ang": {"N": 0.23}, "shortest_distance_to_its_periodic_images_ang": 9.21}, "parts_of_the_energy_eV": {"straining_the_slab": 2.25, "straining_the_adsorbate": 9.24, "joining_the_two_in_those_shapes": -20.92}, "rVV10's_term_within_the_whole_eV": -0.54, "bader_charges_e": {"net_on_the_adsorbate's_atoms": -2.65, "at_its_closest_bonds_before_and_after": {"surface Mo (which had 3 N among its neighbours)": [0.94, 1.41], "adsorbate O (which had bonds to 1 Ru)": [-0.61, -0.92], "surface Mo (which had 2 N among its neighbours)": [0.62, 1.22]}}, "dipole_of_the_free_adsorbate_debye": 0.0, "work_function_clean_and_covered_eV": [3.79, 4.52], "d_band_centre_of_the_clean_site_from_the_fermi_level_eV": {"Mo": -0.35}, "vibrations": {"about": "Harmonic and unscaled. The slab is fixed but for atoms bonded to the adsorbate (unless 6.5 or more times as heavy as their partner), so some modes are partly the slab's. The zero-point change is with all of it fixed. The adsorbed list has only modes with over 12% of their kinetic energy on the adsorbate. Modes against the surface are rough, and those under 100 cm⁻¹ aren't listed.", "free_per_cm": [987, 986, 986, 966, 363, 363, 363, 336, 336], "adsorbed_per_cm": [737, 732, 684, 676, 464, 432, 419, 418, 287, 287, 282, 262, 218, 211, 200, 187, 146, 113], "change_of_zero_point_energy_on_adsorption_eV": 0.02}, "other_relaxed_structures": [{"binding": "Its Ru is bonded to 1 Mo of the surface; 4 of its O are each bonded to 1 Mo of the surface.", "closest_bonds": ["adsorbate Ru (which had bonds to 4 O) to surface Mo (which had 2 N among its neighbours), 2.22 Å", "adsorbate O (which had bonds to 1 Ru) to surface Mo (which had 3 N among its neighbours), 1.80 Å"], "energy_from_the_same_zero_eV": -9.0}], "structure": {"about": "In Å, from the slab's nearest atom, with z along the outward normal.", "cell_ang": [[12.014, 0.0, 0.0], [0.0, 12.014, 0.0], [0.0, 0.0, 23.0]], "adsorbate": ["Ru -1.50 1.50 1.65", "O -0.11 2.89 1.75", "O -2.89 0.11 1.75", "O -0.09 0.09 1.80", "O -2.90 2.91 1.80"], "nearest_atoms_of_the_slab": ["Mo 0.00 0.00 0.00", "Mo -2.99 2.99 0.00", "Mo 0.01 3.01 -0.08", "Mo -3.01 -0.01 -0.08", "N -1.49 -1.59 -0.09", "N 1.60 1.49 -0.09", "N -4.59 1.50 -0.09", "N -1.50 4.59 -0.09", "Mo -1.50 1.50 -1.89", "Mo 0.05 6.05 -0.21", "Mo -6.05 -0.05 -0.21", "Mo 3.06 3.04 -0.21", "Mo -3.04 -3.06 -0.21", "Mo 0.00 -3.00 -0.31", "Mo -2.99 6.00 -0.31", "Mo 3.01 0.01 -0.31", "Mo -6.00 2.99 -0.31"]}}, "as_the_other_functionals_relaxed_it": {"rev-vdW-DF2": {"lattice_longer_by_percent": 0.3, "bond_from_its_O_to_Mo_ang": 1.83}, "vdW-DF2": {"lattice_longer_by_percent": 2.9, "bond_from_its_O_to_Mo_ang": 1.83}}, "orbital_levels_from_the_vacuum_eV": {"about": "An empty level within 1.2 eV of the vacuum is left out.", "r²SCAN+rVV10": {"free_adsorbate": {"highest_filled": -9.23, "lowest_empty": -5.73}}}, "notes_on_the_results": {"doubts": ["It counts as whole, but has 2 Ru–O bonds stretched by over 18%, and so has gone part of the way to a reaction."]}, "runs_below": "They are those on the slab with its adsorbate, and any that ran out of memory. The references' had like inputs, and are left out with their warnings. The first steps were stopped after six on purpose, which the DFT code can call a failure.", "run_times": ["relaxations with a learned potential, and not DFT (101 atoms): 39 s on one shared H100.", "search for poses with the learned potential PET-MAD-S 1.6.0 and D3 (101 atoms): 890 s on 16 vCPUs (AMD EPYC).", "r²SCAN+rVV10 first steps from several poses in the DFT code, 3 runs (101 atoms): 768 to 1,317 s each on 8 vCPUs (Intel Xeon).", "r²SCAN+rVV10 forces at displaced structures, for vibrations, in the DFT code (101 atoms): 4,017 s on 8 vCPUs (AMD EPYC).", "r²SCAN+rVV10 single point, 2 runs (101 atoms): 251 to 565 s each on 16 vCPUs (AMD EPYC).", "rev-vdW-DF2 relaxation (101 atoms): 405 s on 8 vCPUs (Intel Xeon).", "rev-vdW-DF2 single point (101 atoms): 90 s on 16 vCPUs (AMD EPYC).", "vdW-DF2 relaxation (101 atoms): 574 s on 8 vCPUs (Intel Xeon).", "vdW-DF2 single point (101 atoms): 600 s on 16 vCPUs (Intel Xeon)."]}